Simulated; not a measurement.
{"formula": "YbThSi2O7", "space_group": "C2", "property": "band gap", "method": {"name": "HSE06, without phonons or spin–orbit coupling, but for the values that name the coupling", "program": "dft", "known_error": "In our tests on two compounds of divalent ytterbium, HSE06's gap without spin–orbit coupling was 0.3 and 0.85 eV narrower than the measured one."}, "notes": ["The change that spin–orbit coupling makes to the gap is from HSE06 made self-consistent with it.", "HSE06 puts ytterbium's filled 4f levels too high, so a gap that starts from them is too narrow, and far too narrow with the coupling.", "Coordinates of k are in the reciprocal axes of the conventional cell.", "The remaining notes are on the crystal's structure and ground state.", "r²SCAN binds trivalent Yb too weakly, by about 0.6 eV for each Yb atom beyond its usual error, and divalent YbCl₂ by 0.4, in our tests against measurement.", "r²SCAN puts ytterbium's filled 4f states too high, so the real gap may be much wider than r²SCAN's."], "values": {"band_gap_eV": 1.79, "gap_type": "indirect, but nearly direct", "valence_top_at": "zone-boundary point k = (0, 1, 0)", "conduction_bottom_at": "Γ", "least_direct_gap_eV": 1.8, "least_direct_gap_at": "Γ", "band_gap_with_spin_orbit_eV": 1.2, "least_direct_gap_with_spin_orbit_eV": 1.22}, "structure": {"cell": {"a": 7.041, "b": 9.212, "c": 4.797, "beta": 101.31}, "sites": [["Yb", "2a", 0, 0, 0], ["Th", "2a", 0, 0.6099, 0], ["Si", "4c", 0.2146, 0.3031, 0.4162], ["O", "2b", 0, 0.3063, 0.5], ["O", "4c", 0.1275, 0.8014, 0.2875], ["O", "4c", 0.2325, 0.4482, 0.2281], ["O", "4c", 0.2381, 0.1578, 0.2312]], "relaxed_in": "r²SCAN", "starting_structure": "a calculated one from the Alexandria database"}, "ground_state": {"method": "r²SCAN", "program": "dft", "energy_above_hull_meV_per_atom": 49, "band_gap_eV": 0.18, "band_gap_with_spin_orbit_eV": 0.0, "magnetic_order": "none"}, "notes_on_the_results": {"notes": ["The remaining notes are on the crystal's structure and ground state.", "Spin–orbit coupling takes the ground state's density of states at the Fermi level from 0.00 to 1.24 per eV per atom."]}, "run_times": {"this_property": ["HSE06 single point (11 atoms, 96 k-points): 65 s on 16 vCPUs (Intel Xeon).", "HSE06 single point with band energies (11 atoms, 90 k-points, bands at 4 k-points): 2.9 min on 16 vCPUs (Intel Xeon).", "HSE06+SOC single point with band energies (11 atoms, 90 k-points, bands at 2 k-points): 14 min on 16 vCPUs (Intel Xeon).", "Together these used 4.7 vCPU-hours."]}}